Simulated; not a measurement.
{"formula": "K2Zn3(SeO3)4", "space_group": "C2/c", "property": "lattice thermal conductivity", "of": {"temperature_K": 600}, "method": {"name": "the phonons' Boltzmann equation with three-phonon, four-phonon and isotope scattering, and wave-like tunnelling between branches, on forces from r²SCAN", "program": "The DFT code, phono3py 4.13 and FourPhonon 1.3, with our own scripts for the force constants", "known_error": "In our tests near 300 K, some in PBEsol, crystals that were too anharmonic for this method or had imaginary modes came out at 0.3 to 4 times the measured value."}, "notes": ["The crystal is taken as perfectly ordered, and any mixing of its elements on one kind of site, as in a solid solution, would usually lower the conductivity, and greatly if their masses differ widely.", "An element's sites are numbered in the order in which the structure lists them.", "Wavevectors q are in the reciprocal axes of the conventional cell.", "The remaining notes are on the crystal's structure and ground state.", "The gap in r²SCAN is typically 20 to 30% too narrow, by our tests."], "caution": "Some of these results are doubtful; see the notes after them.", "structure": {"cell": {"a": 11.438, "b": 8.662, "c": 13.706, "beta": 93.16}, "sites": [["K", "8f", 0.2115, 0.01, 0.4812], ["Zn", "4e", 0, 0.005, 0.25], ["Zn", "8f", 0.0264, 0.3484, 0.3989], ["Se", "8f", 0.0204, 0.3025, 0.6308], ["Se", "8f", 0.1975, 0.216, 0.2208], ["O", "8f", 0.0645, 0.1452, 0.8549], ["O", "8f", 0.082, 0.4363, 0.9073], ["O", "8f", 0.0872, 0.2669, 0.5246], ["O", "8f", 0.1131, 0.2021, 0.3215], ["O", "8f", 0.1353, 0.3629, 0.1526], ["O", "8f", 0.1386, 0.0569, 0.166]], "relaxed_in": "r²SCAN", "starting_structure": "a calculated one from the Materials Project"}, "values": {"conductivity_W_per_m_K": null}, "ground_state": {"method": "r²SCAN", "program": "dft", "energy_above_hull_meV_per_atom": 0, "magnetic_order": "none"}, "notes_on_the_results": {"notes": ["The conductivity isn't settled, since at 600 K the calculated widths of its phonons are on average 19.9% of their frequencies, counting none as over 100%, and we trust this perturbation theory only up to 8%. Without four-phonon scattering, whose calculated rates are unsure once they are so high, the mean width would be 8.6%. The fitted force constants give no imaginary phonon.", "The solution itself came to 0.62 W/(m K), as a mean over directions. That and the figures below may be far off, and count as no values. In our tests, crystals that were too anharmonic mostly came out at 0.4 to 0.9 times their measured conductivities, but CuI at 4 times. The force constants were fitted to the forces in 70 randomly displaced supercells, with Born charges found by perturbation theory with r²SCAN.", "By direction, the solution came to 0.47 W/(m K) along a, 0.71 along b and 0.68 along c.", "The heat capacity is 2.38 MJ/(m³ K). In displacements as large as classical thermal motion's, the cubic forces are 24% of the harmonic ones. The strongest bonds set that figure, which says little of a loosely held atom. Over all the modes, most of which carry little heat, the phonons' widths are on average 19.9% of their frequencies, and would be 8.6% without four-phonon scattering. Four-phonon collisions make 36% of the scattering of those that carry the heat.", "Half of the heat is carried by phonons below 32 cm⁻¹, and nine tenths below 116, in a spectrum that reaches 826 and whose widest gap runs from 529 to 692. Half is carried by free paths of over 3.4 nm, in modes that hold 0.46% of the heat capacity. Half is carried by phonons that are faster than 1.8 km/s, and half by those that live longer than 1.8 ps. These medians follow whichever modes still carry the heat, so more scattering can raise them.", "By frequency, in steps of 50 cm⁻¹ from zero, the shares of the heat are 81, 8, 3, 1, 0, 1, 0 and 0%, with 5% above 400. By branch, counted from the lowest at each wavevector, the first 6 carry 24, 32, 14, 5, 6 and 2%, and the other 120 together 17%.", "These are the 8 modes with the largest shares of the heat on this mesh of 90 wavevectors, each with its number of equivalent wavevectors, its frequency, speed and lifetime, and their joint share: branch 3 at q = (1/3, 0, 0), ×2, 32 cm⁻¹, 3.0 km/s, 4.0 ps, 7.5%; branch 2 at q = (0, 0, 1/3), ×2, 17 cm⁻¹, 2.1 km/s, 7.4 ps, 6.2%; branch 2 at q = (1/3, 0, 0), ×2, 19 cm⁻¹, 1.8 km/s, 5.4 ps, 4.0%; branch 2 at q = (0, 1/5, 1/3), ×4, 25 cm⁻¹, 2.1 km/s, 2.9 ps, 3.7%; branch 1 at q = (0, 0, 1/3), ×2, 16 cm⁻¹, 2.1 km/s, 4.5 ps, 3.5%; branch 1 at q = (0, 1/5, 1/3), ×4, 19 cm⁻¹, 2.0 km/s, 3.0 ps, 3.5%; branch 2 at q = (0, 1/5, 0), ×2, 15 cm⁻¹, 2.0 km/s, 4.7 ps, 2.8%; branch 2 at q = (1/3, 1/5, 0), ×4, 27 cm⁻¹, 2.0 km/s, 2.2 ps, 2.7%. The modes nearest Γ also stand for the longer waves that the mesh misses, so their shares, and those of the lowest frequencies, depend on the mesh. The four-phonon rates are sampled at random, so the lifetime and share of a mode that is scattered mostly that way can be far off.", "It would be 16% higher without four-phonon scattering, the same with one isotope of each element, and the same by relaxation times. Tunnelling between modes gives 78% of it, or 0.48 W/(m K), which is left out of the shares of the heat above. Our own correction for the longest sound waves, which phono3py's mesh samples poorly, gives 5% of the conductivity. In grains of 100 nm, whose walls scatter every phonon, it is 0.61 W/(m K), or 98% as much. That includes 0.48 W/(m K) of tunnelling, which was calculated again with the walls' scattering added to the modes' widths. Of the heat in those grains, tunnelling aside, half is carried below 32 cm⁻¹ and nine tenths below 124, and the lowest three branches carry 69%. With tunnelling, the conductivity within such a grain is 0.46 W/(m K) along a, 0.70 along b and 0.67 along c. Tunnelling isn't calculated again for the mean values without four-phonon scattering and with one isotope of each element, but is held at 0.48 W/(m K).", "By the fitted force constants, the lowest optical mode at Γ is 46 cm⁻¹, moving the atoms mostly along a, with 48% of its kinetic energy on Se (30% on Se2 and 18% on Se1), 30% on O and 21% on Zn (14% on Zn1); and the lowest mode of the waves that double the cell, at q = (0, 0, 1/2), is 24 cm⁻¹, with 41% of its kinetic energy on Se (21% on Se2 and 20% on Se1), 25% on Zn (15% on Zn2 and 10% on Zn1) and 25% on O. Under 40 cm⁻¹ the fit can be off by tens of cm⁻¹, and can hide a weak instability. A mode can be low because its atoms are heavy, so these shares needn't show which atom is held most loosely.", "At 600 K its phonons are strongly damped. Heat then also shifts their frequencies, which is left out, and can change the value by a third or more.", "A separate calculation of its harmonic spectrum, by frozen waves, found no imaginary mode at its own wavevectors."]}, "run_times": {"this_property": ["Drawing of randomly displaced supercells: 5 s on 4 vCPUs (Intel Xeon).", "r²SCAN single point, 74 runs: from 8 s (126 atoms, 2 k-points) to 68 s (210 atoms, 2 k-points) on 16 vCPUs, summing to 36 min.", "r²SCAN DFPT permittivity and Born charges with their ground state (42 atoms, 16 k-points, further k-points of its own for the field's response): 73 s on 16 vCPUs (Intel Xeon).", "phono3py and FourPhonon, phonon Boltzmann transport with three-phonon scattering and randomly sampled four-phonon processes, after a fit of force constants to given forces (42 atoms, 90 three-phonon q-points): 15 min on 16 vCPUs (Intel Xeon).", "Together these used 14 vCPU-hours."]}}